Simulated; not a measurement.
{"formula": "CsNaNbCl6", "space_group": "P-31c", "property": "effective masses", "method": {"name": "r²SCAN+rVV10 without spin–orbit coupling or phonons, as the bare bands' conductivity masses, averaged over each edge's carriers at 300 K", "program": "The DFT code and BoltzTraP2 26.3.1"}, "notes": ["A carrier's mass is the harmonic mean over directions.", "The distance to the next band is the least at one k-point, among the states within 0.1 eV of the edge.", "The masses are averaged over magnetic domains.", "A density-of-states mass is that of one band with both spins which would hold as many carriers.", "The moments are held in their order, which a real crystal may have lost at 300 K. Another order, even of nearly the same energy, can halve or double a heavy mass.", "The remaining notes are on the crystal's structure and ground state.", "Without a U, the gap in r²SCAN+rVV10 of a compound with moments on an open d shell can be several times too narrow.", "r²SCAN+rVV10 can choose the wrong magnetic order, or give one to a crystal that really has none."], "caution": "Some of these results are doubtful; see the notes after them.", "values": {"electron_mass_mₑ": 6.2, "electron_masses_by_direction_mₑ": {"in the ab plane": 4.8, "along c": 14}, "electron_density_of_states_mass_mₑ": 4.0, "effective_density_of_conduction_states_at_300_K_per_cm3": 2e+20, "conduction_bottom_at": "M", "distance_to_the_next_conduction_band_of_its_spin_eV": 0.0, "distance_to_the_conduction_bottom_of_the_other_spin_eV": 0.43, "hole_mass_mₑ": 9.2, "hole_masses_by_direction_mₑ": {"in the ab plane": 6.9, "along c": 28}, "hole_density_of_states_mass_mₑ": 4.3, "effective_density_of_valence_states_at_300_K_per_cm3": 2.2e+20, "valence_top_at": "M", "distance_to_the_next_valence_band_of_its_spin_eV": 0.0, "distance_to_the_valence_top_of_the_other_spin_eV": 2.58}, "structure": {"cell": {"a": 6.789, "c": 15.063}, "sites": [["Cs", "2b", 0, 0, 0], ["Na", "2c", "1/3", "2/3", 0.25], ["Nb", "2d", "2/3", "1/3", 0.25], ["Cl", "12i", 0.0362, 0.3843, 0.6557]], "relaxed_in": "r²SCAN+rVV10", "starting_structure": "a calculated one from the Alexandria database"}, "ground_state": {"method": "r²SCAN+rVV10", "program": "dft", "energy_above_hull_meV_per_atom": 72, "magnetic_order": "ferromagnetic", "kind_of_order_is_decided_in_this_method": false}, "notes_on_the_results": {"notes": ["The gap of these bands, 0.43 eV, is well under HSE06's, 1.61, so their edges may be other states than the real ones, or have other shapes.", "The remaining notes are on the crystal's structure and ground state.", "The magnetic order is undecided, since the lowest states are too close to rank with confidence.", "The gap depends on the order: in r²SCAN+rVV10 and on the same k-points, another state, with opposed spins and no net moment, has a gap that is 0.05 eV wider.", "A distortion to a lower symmetry strains the crystal by up to 0.8% and shifts atoms by up to 0.04 Å, which is averaged out in the structure that is given."], "on_the_method": {"known_error": "We have no test on magnets or on bands as narrow as its electrons' and holes', whose masses depend strongly on the functional, and whose real carriers often hop as small polarons."}}, "run_times": {"this_property": ["r²SCAN+rVV10 single point with band energies, 5 runs (18 atoms, 75 k-points, spin-polarised): from 32 s (bands at 32 k-points) to 2.9 min (bands at 320 k-points) on 16 vCPUs (Intel Xeon), summing to 7.3 min.", "BoltzTraP2, band interpolation and Boltzmann transport (18 atoms, 8 bands, 225 irreducible k-points): 4 s on 4 vCPUs (AMD EPYC).", "Together these used 2.0 vCPU-hours."]}}